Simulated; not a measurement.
{"film": "amorphous Al₃O₃N", "guest": "Mo", "method": "Plane-wave PAW DFT in our DFT code, at Γ, in fixed periodic cells with one added atom of the guest. Many starts were proposed by a learned potential, and r²SCAN found every structure here, with a cutoff of 330 eV, coarse grids and a held total spin. Energies are single points at those structures, with a free spin and the program's search for lower electronic states, in r²SCAN, r²SCAN+rVV10 and PBEsol at 570 eV, and in HSE06 and DD-PBE0 at 510 eV. (The cutoffs are smooth, and the program's warnings quote their upper ends, 10% higher.) Another method may prefer another site, spin or path than r²SCAN's. DD-PBE0 is PBE0 with 1/ε∞ of exact exchange, here 0.31. A full shell with a wide gap was tested for a magnetic state only in r²SCAN. There is no spin–orbit coupling, and no thermal or zero-point term. A cell's highest filled and lowest empty Kohn–Sham levels are given where they lie at the guest, shifted for its images, which can put them outside the gap.", "cells": "The film is modelled by 6 periodic cells, with no surface, which were chosen from 12 for a low energy and a wide gap. First the learned potential PET-MAD-S 1.6 quenched them from the melt at a median rate of about 60 K/ps, with springs to keep hot anions from pairing. r²SCAN, in an earlier build of our DFT code, then aged each by keeping whichever of over 100 local disturbances lowered it, and r²SCAN+rVV10 relaxed it to zero stress. This record uses 2 of them.", "check_against_measurements": "We found no measured energy of solution or charge level to check these against. Ten ions' bonds in silica, two silicate glasses and As₂Se₃ were a mean of 3.7% from those in X-ray absorption, and mostly too long, which missed our mark of 3%. The measured ions have compensating charges nearby, which these lack, and six are in a glass of another composition.", "known_errors": "Cells scatter by a median 0.14 eV, and in 10 trials another seed's first search moved the stablest energy by a mean of 0.15 eV (each about 6% of a typical one), and at worst by 0.65 eV. In cells four times as large, 9 energies at charge +1 moved by a mean of 0.02 eV (about 1%), 16 at +2 by 0.10 eV (2%), and 10 at higher charges by 0.25 eV (5%), and at worst by 0.53 eV. About a tenth of charged sites have a potential that is centred away from the guest, and can be further off. VASP's r²SCAN, at the same structures, differed from 21 energies of solution by a mean of 0.04 eV (1.5%). A search twice as hard found a site over 0.1 eV lower for 16 of 81 charges, and ended that much higher for 3. Real films have rarer and deeper sites, and other defects, than a few small cells do, and their density may differ.", "film_alone": {"atoms_in_a_cell": {"Al": 48, "N": 16, "O": 48}, "density_g_per_cm3": 3.19, "r²SCAN_permittivity_at_Γ_as_a_median_of_three_cells": {"static": 8.93, "optical": 3.19}, "gap_at_Γ_eV": {"r²SCAN": 3.8, "r²SCAN+rVV10": 3.74, "PBEsol": 3.14, "HSE06": 4.7, "DD-PBE0": 5.99}}, "definitions": "An energy of solution is that of moving one atom from its own crystal (bcc Mo, relaxed in each semilocal method on a dense mesh), or from the vacuum, to the lowest site found in a cell. Any electrons go to or from the middle of that method's gap. A real contact sets another Fermi level, and each eV higher adds the charge × 1 eV, so a negative energy needn't mean that the metal dissolves. A charge is the whole cell's, and needn't be the guest's oxidation state. Its images are corrected by Kumagai and Oba's scheme. Charges from 0 to +4 were tried. A learned potential relaxed over 100 starts in a cell, in its voids and its bonds, and at each charge r²SCAN relaxed the lowest few and some others. The guest replaces no atom, so a slow reaction with the film could end lower. A charge has values only if r²SCAN leaves no loose electron, hole or spin in the film in at least half of the cells, though the film's own bonds may take up or give a pair of electrons. A level under 0 or over the gap lies in a band. Two of the film's atoms count as bonded up to 0.33 Å over their covalent radii's sum, unless both are Si, Ge, B or P and they share two or more N, O or C neighbours. A bond is listed as broken or made only if their distance also changes by over 0.5 Å, and a metal's contacts with metals, Si or Ge aren't listed.", "stablest_charge_at_mid-gap": {"r²SCAN": "+2", "r²SCAN+rVV10": "+2", "PBEsol": "+2", "HSE06": "+2", "DD-PBE0": "+2"}, "its_mean_energy_of_solution_eV": {"from_its_crystal": {"r²SCAN": 3.25, "r²SCAN+rVV10": 3.06, "PBEsol": 3.54}, "from_the_free_atom": {"r²SCAN": -2.36, "r²SCAN+rVV10": -2.92, "PBEsol": -3.58, "HSE06": -2.59, "DD-PBE0": -2.71}}, "references'_moments_μB": {"the_free_atom": 6.0}, "mean_charge_levels_over_the_valence_edge_eV": {"r²SCAN": {"+4/+2": 0.92, "+2/+1": 2.05, "+1/0": 2.74}, "r²SCAN+rVV10": {"+4/+2": 0.89, "+2/+1": 2.05, "+1/0": 2.74}, "PBEsol": {"+4/+2": 0.91, "+2/+1": 1.75, "+1/0": 2.56}, "HSE06": {"+4/+3": 1.62, "+3/+2": 1.62, "+2/+1": 2.83, "+1/0": 3.42}, "DD-PBE0": {"+4/+3": 2.26, "+3/+2": 2.38, "+2/+1": 3.58, "+1/0": 4.13}}, "methods_agree_on": {"the_stablest_charge": true, "the_sign_from_its_crystal": true, "the_sign_from_the_free_atom": true}, "by_charge": {"0": {"mean_from_its_crystal_eV": {"r²SCAN": 4.25, "r²SCAN+rVV10": 4.12, "PBEsol": 4.7}, "mean_from_the_free_atom_eV": {"r²SCAN": -1.37, "r²SCAN+rVV10": -1.87, "PBEsol": -2.41, "HSE06": -1.04, "DD-PBE0": -0.99}, "r²SCAN_lowest_sites": {"cell 1": {"from_its_crystal_eV": 3.68, "the_same_in_VASP_6.6.1_eV": 3.7, "film's_bonds_changed": {"broken": {"Al–O": 7, "Al–N": 5}, "made": {"Al–O": 10, "Al–N": 1}}, "guest's_Bader_charge_e": 0.15, "cell's_moment_μB": 2.0, "guest's_Hirshfeld_moment_μB": 1.58, "highest_filled_level": {"over_the_film's_valence_edge_eV": 1.92, "share_on_the_guest": 0.58}, "lowest_empty_level": {"over_the_film's_valence_edge_eV": 3.35, "share_on_the_guest": 0.55}}, "cell 2": {"film's_bonds_changed": {"broken": {"Al–O": 5, "Al–N": 1}, "made": {"Al–O": 5}}, "neighbours_Å": "O 2.17, N 2.22, Al 2.60, N 2.76", "guest's_Bader_charge_e": 0.14, "cell's_moment_μB": 4.0, "guest's_Hirshfeld_moment_μB": 3.12, "highest_filled_level": {"over_the_film's_valence_edge_eV": 2.29, "share_on_the_guest": 0.69}, "atoms_within_3.6_Å_of_the_guest_xyz": "O -1.97 -0.15 0.89; N 1.23 -1.32 -1.30; Al 1.32 -0.84 2.07; Al 0.89 0.03 -2.55; N 0.43 1.78 -2.06; Al -0.03 -2.64 -0.99; O 1.38 2.44 0.37; Al -2.68 -1.45 -0.16; O -1.66 -2.05 -1.62; Al -1.62 -0.31 2.64; Al -1.13 2.71 -1.65; O -0.01 -0.57 3.38; Al 2.52 1.79 1.52; Al 1.94 2.61 -1.30; N 3.07 0.03 1.72; O -1.02 2.79 1.90; O -0.80 -3.42 0.47"}}}, "+1": {"mean_from_its_crystal_eV": {"r²SCAN": 3.4, "r²SCAN+rVV10": 3.25, "PBEsol": 3.72}, "mean_from_the_free_atom_eV": {"r²SCAN": -2.21, "r²SCAN+rVV10": -2.74, "PBEsol": -3.4, "HSE06": -2.11, "DD-PBE0": -2.13}, "r²SCAN_lowest_sites": {"cell 1": {"from_its_crystal_eV": 2.96, "the_same_in_VASP_6.6.1_eV": 3.0, "charge_correction_in_that_eV": 0.14, "film's_bonds_changed": {"broken": {"Al–O": 8, "Al–N": 5}, "made": {"Al–O": 9, "Al–N": 2}}, "neighbours_Å": "O 2.12, N 2.15, N 2.28, O 2.46, O 2.49, Al 2.65", "guest's_Bader_charge_e": 0.75, "cell's_moment_μB": 3.0, "guest's_Hirshfeld_moment_μB": 2.42, "highest_filled_level": {"over_the_film's_valence_edge_eV": 1.05, "share_on_the_guest": 0.64}, "lowest_empty_level": {"over_the_film's_valence_edge_eV": 3.13, "share_on_the_guest": 0.67}, "atoms_within_3.6_Å_of_the_guest_xyz": "O 0.83 -0.20 1.94; N -1.46 1.47 0.54; N 1.98 -0.47 -1.03; O 1.13 2.14 -0.43; O -0.38 0.20 -2.46; Al -1.86 -1.89 0.03; Al -0.66 2.81 -0.45; Al 2.59 1.20 -0.72; Al 1.31 -0.58 -2.69; Al 0.86 -2.17 2.04; Al -1.67 1.75 2.35; Al 2.23 0.88 2.38; N -2.90 -1.32 -1.47; Al 3.16 -1.60 -0.23; O 2.62 -1.98 1.37"}, "cell 2": {"charge_correction_in_that_eV": 0.24, "film's_bonds_changed": "none", "neighbours_Å": "N 2.20, O 2.22, O 2.23, O 2.25, O 2.55", "guest's_Bader_charge_e": 0.72, "cell's_moment_μB": 3.0, "guest's_Hirshfeld_moment_μB": 2.3, "highest_filled_level": {"over_the_film's_valence_edge_eV": 2.13, "share_on_the_guest": 0.53}}}}, "+2": {"mean_from_its_crystal_eV": {"r²SCAN": 3.25, "r²SCAN+rVV10": 3.06, "PBEsol": 3.54}, "mean_from_the_free_atom_eV": {"r²SCAN": -2.36, "r²SCAN+rVV10": -2.92, "PBEsol": -3.58, "HSE06": -2.59, "DD-PBE0": -2.71}, "r²SCAN_lowest_sites": {"cell 1": {"from_its_crystal_eV": 3.23, "the_same_in_VASP_6.6.1_eV": 3.3, "charge_correction_in_that_eV": 0.52, "film's_bonds_changed": {"broken": {"Al–N": 3, "Al–O": 4}, "made": {"Al–O": 3, "Al–N": 1}}, "neighbours_Å": "N 2.13, O 2.14, N 2.24, O 2.32, O 2.36, Al 3.00", "guest's_Bader_charge_e": 1.26, "cell's_moment_μB": 4.0, "guest's_Hirshfeld_moment_μB": 2.95, "highest_filled_level": {"over_the_film's_valence_edge_eV": 0.66, "share_on_the_guest": 0.65}, "lowest_empty_level": {"over_the_film's_valence_edge_eV": 2.5, "share_on_the_guest": 0.31}}, "cell 2": {"charge_correction_in_that_eV": 0.83, "film's_bonds_changed": {"broken": {"Al–O": 1}, "made": {"Al–O": 2}}, "neighbours_Å": "O 2.15, O 2.17, O 2.20, N 2.21, O 2.75", "guest's_Bader_charge_e": 1.28, "cell's_moment_μB": 4.0, "guest's_Hirshfeld_moment_μB": 3.06, "highest_filled_level": {"over_the_film's_valence_edge_eV": 0.71, "share_on_the_guest": 0.61}}}}, "+3": {"mean_from_its_crystal_eV": {"r²SCAN": 4.35, "r²SCAN+rVV10": 4.17, "PBEsol": 4.39}, "mean_from_the_free_atom_eV": {"r²SCAN+rVV10": -1.82, "PBEsol": -2.73, "HSE06": -1.86, "DD-PBE0": -2.09}, "r²SCAN_lowest_sites": {"cell 1": {"the_same_in_VASP_6.6.1_eV": 4.67, "charge_correction_in_that_eV": 1.63, "film's_bonds_changed": {"broken": {"Al–N": 2, "Al–O": 4}, "made": {"Al–O": 4}}, "neighbours_Å": "O 2.06, O 2.12, O 2.16, N 2.18, N 2.18, O 2.28", "guest's_Bader_charge_e": 1.82, "cell's_moment_μB": 3.0, "guest's_Hirshfeld_moment_μB": 2.35, "highest_filled_level": {"over_the_film's_valence_edge_eV": 0.3, "share_on_the_guest": 0.66}}}}, "+4": {"mean_from_its_crystal_eV": {"r²SCAN": 5.22, "r²SCAN+rVV10": 5.02, "PBEsol": 4.86}, "mean_from_the_free_atom_eV": {"r²SCAN+rVV10": -0.97, "PBEsol": -2.26, "HSE06": -1.13, "DD-PBE0": -1.36}, "r²SCAN_lowest_sites": {"cell 1": {"from_its_crystal_eV": 5.77, "the_same_in_VASP_6.6.1_eV": 5.84, "charge_correction_in_that_eV": 2.73, "film's_bonds_changed": {"broken": {"Al–N": 4, "Al–O": 3}, "made": {"Al–O": 6, "Al–N": 2}}, "neighbours_Å": "O 1.96, N 1.96, N 2.03, O 2.05, O 2.24, O 2.80", "guest's_Bader_charge_e": 1.96, "cell's_moment_μB": 2.0, "guest's_Hirshfeld_moment_μB": 1.51, "highest_filled_level": {"over_the_film's_valence_edge_eV": -0.72, "share_on_the_guest": 0.58}, "lowest_empty_level": {"over_the_film's_valence_edge_eV": 0.66, "share_on_the_guest": 0.55}, "atoms_within_3.6_Å_of_the_guest_xyz": "O -1.51 -0.81 -0.94; N 0.96 -1.66 0.42; N -0.47 1.45 1.34; O 0.99 -0.33 -1.76; O 2.10 0.76 0.18; Al 1.47 1.50 -1.82; Al 1.78 0.66 2.03; O -0.06 2.44 -1.36; Al 2.50 -1.09 -0.65; Al -1.35 2.46 -0.15; Al -1.96 -2.02 0.25; O -1.73 -1.43 1.92; Al -1.06 0.21 2.85; N 0.74 -0.54 2.95; O -2.77 1.53 -0.58; Al -0.38 -1.43 -2.87; Al 1.04 -2.20 2.21; Al 0.90 -3.21 -0.62; O -1.29 0.17 -3.19; Al -2.72 0.41 -2.07"}, "cell 2": {"charge_correction_in_that_eV": 3.15, "film's_bonds_changed": {"broken": {"Al–O": 3, "Al–N": 3}, "made": {"Al–O": 4, "Al–N": 1}}, "neighbours_Å": "N 1.84, O 2.07, N 2.12, O 2.19, O 2.25, O 2.37", "guest's_Bader_charge_e": 1.98, "cell's_moment_μB": 2.0, "guest's_Hirshfeld_moment_μB": 1.57, "highest_filled_level": {"over_the_film's_valence_edge_eV": -0.18, "share_on_the_guest": 0.57}, "lowest_empty_level": {"over_the_film's_valence_edge_eV": 1.46, "share_on_the_guest": 0.51}}}}}, "doubts": ["The cells are too small for a higher charge, which may be stabler.", "Some of these results are doubtful; see the notes after them."], "notes_on_the_results": {"doubts": ["At charge +3 in cell 1, the film ends 0.59 eV lower in r²SCAN once the guest is taken out again, and that gain isn't counted.", "At charge +4 in cell 1, the film ends 0.55 eV lower in r²SCAN once the guest is taken out again, and that gain isn't counted."]}, "run_times": ["relaxations with a learned potential, and not DFT, 20 runs (113 atoms): 6 to 22 s each on one shared H100.", "relaxations at each charge, in r²SCAN at the searches' cutoff, in our DFT code, 2 runs (113 atoms): 6,769 to 7,560 s each on 16 vCPUs (Intel Xeon).", "single points in r²SCAN, then r²SCAN+rVV10, then PBEsol, with the search for lower states, in our DFT code, 12 runs (112 to 113 atoms): 37 to 451 s each on 8 vCPUs (AMD EPYC, Intel Xeon).", "single points in HSE06, then DD-PBE0, with the search for lower states, in our DFT code, 2 runs (112 atoms): 12 to 13 s each on one H200.", "relaxations at each charge, in r²SCAN at the searches' cutoff, in our DFT code, 2 runs (113 atoms): 2,617 to 4,481 s each on 4 vCPUs (Intel Xeon).", "relaxations of the film with the guest taken out, in r²SCAN at the searches' cutoff, in our DFT code, 2 runs (112 atoms): 402 to 969 s each on 4 vCPUs (Intel Xeon).", "single points in r²SCAN, with the search for lower states, in our DFT code, 2 runs (112 atoms): 122 to 173 s each on 8 vCPUs (AMD EPYC).", "single points in HSE06, then DD-PBE0, with the search for lower states, in our DFT code, 10 runs (113 atoms): 26 to 34 s each on one H100.", "the free atom in r²SCAN, in our DFT code (1 atoms): 24 s on 8 vCPUs (AMD EPYC).", "the free atom in r²SCAN+rVV10, in our DFT code (1 atoms): 32 s on 8 vCPUs (AMD EPYC).", "the free atom in PBEsol, in our DFT code (1 atoms): 15 s on 8 vCPUs (AMD EPYC).", "the free atom in HSE06, in our DFT code (1 atoms): 23 s on 8 vCPUs (AMD EPYC).", "the free atom in DD-PBE0, in our DFT code (1 atoms): 43 s on 8 vCPUs (AMD EPYC).", "the guest's own crystal, relaxed in r²SCAN, in our DFT code (1 atoms): 11 s on 8 vCPUs (AMD EPYC).", "the guest's own crystal, relaxed in r²SCAN+rVV10, in our DFT code (1 atoms): 14 s on 8 vCPUs (AMD EPYC).", "the guest's own crystal, relaxed in PBEsol, in our DFT code (1 atoms): 8 s on 8 vCPUs (AMD EPYC)."]}